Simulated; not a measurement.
{"formula": "P2SeO7", "space_group": "Pa-3", "property": "band gap under pressure", "method": {"name": "r²SCAN, from cells of slightly less and more volume with the shape and atoms relaxed, at 0 K", "program": "dft", "known_error": "In our tests of r²SCAN on nine mostly stiff crystals without moments, the gap's dE/d ln V was on average 1.0 eV from the measured one and its dE/dP 7 meV per GPa, though a soft crystal's error per GPa can be many times that."}, "notes": ["The remaining notes are on the crystal's structure and ground state.", "The gap in r²SCAN is typically 20 to 30% too narrow, by our tests."], "caution": "Some of these results are doubtful; see the notes after them.", "values": {"gap_slope_with_pressure_meV_per_GPa": null, "gap_slope_with_log_volume_eV": null, "least_direct_gap_slope_with_log_volume_eV": null, "hydrostatic_bulk_modulus_GPa": 74.6}, "structure": {"cell": {"a": 8.154}, "sites": [["P", "8c", 0.3876, 0.3876, 0.3876], ["Se", "4a", 0, 0, 0], ["O", "4b", 0.5, 0.5, 0.5], ["O", "24d", 0.0462, 0.7141, 0.3903]], "relaxed_in": "r²SCAN", "starting_structure": "a calculated one from the Open Quantum Materials Database"}, "ground_state": {"method": "r²SCAN", "program": "dft", "energy_above_hull_meV_per_atom": 114, "band_gap_eV": 3.95, "magnetic_order": "none"}, "notes_on_the_results": {"notes": ["With 2% less and more volume (steps of 0.02 in ln V), and the shape and atoms relaxed, the pressure changes by +1.44 and −1.54 GPa, which is a bulk modulus of 74.6 GPa.", "The r²SCAN gap changes by +27 meV when squeezed and by −62 meV when stretched. Those make no single slope. The squeezed side alone gives a dE/d ln V of −1.33 eV and the stretched side −3.10, and neither counts as a result.", "The least direct gap changes by +31 meV when squeezed and by −62 meV when stretched. Those make no single slope. The squeezed side alone gives a dE/d ln V of −1.54 eV and the stretched side −3.10, and neither counts as a result."]}, "run_times": {"this_property": ["r²SCAN relaxation in a fixed cell, 3 runs (40 atoms, 5×5×5 k-mesh): from 11 s (1 step) to 33 s (5 steps) on 16 vCPUs (AMD EPYC), summing to 74 s.", "r²SCAN single point with band energies, 3 runs (40 atoms, 3×3×3 k-mesh, bands at 7 k-points): 7 to 9 s each on 16 vCPUs, summing to 24 s.", "Together these used 26 vCPU-minutes."]}}